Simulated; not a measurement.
{"formula": "Ca3Cu2Zn2As4", "space_group": "P-3m1", "property": "point defect", "of": {"defect": "Zn on Cu's site"}, "method": {"name": "HSE06 supercell at one k-point, with the atoms held where r²SCAN left them after a search in PBEsol, and corrected for its size", "program": "VASP 6.6.1, with our DFT code for the band gap and the permittivities, our DFT code for the step to the valence-band top, and pydefect 0.10.1 for the correction", "known_error": "This sort of defect wasn't checked systematically, but donors' levels deeper than 0.1 eV were 0.3 eV from measured ones on average, and anion vacancies' 0.5 eV. Any check of this hybrid's levels against measurement, here or in the notes, used r²SCAN's step from the supercell's highest filled level to the valence-band top. None was repeated with the hybrid's own step, which is used here. That step is calculated in our DFT code, and is taken to be the same in VASP."}, "notes": ["Only the nearest neighbours are listed, so longer bonds may be left out."], "caution": "Some of these results are doubtful; see the notes after them.", "values": {"host_band_gap_eV": 0.67, "stable_charges": [1, 0], "further_charges_may_be_stable": true, "transition_levels": [{"charges": "+1/0", "above_valence_band_eV": null, "below_conduction_band_eV": null}]}, "structure": {"cell": {"a": 4.155, "c": 14.911}, "sites": [["Ca", "1a", 0, 0, 0], ["Ca", "2c", 0, 0, 0.2661], ["Cu", "2d", "1/3", "2/3", 0.1347], ["Zn", "2d", "1/3", "2/3", 0.5616], ["As", "2d", "1/3", "2/3", 0.3876], ["As", "2d", "1/3", "2/3", 0.8669]], "relaxed_in": "r²SCAN", "starting_structure": "a calculated one from the Open Quantum Materials Database"}, "ground_state": {"method": "r²SCAN", "program": "our DFT code", "energy_above_hull_meV_per_atom": 0, "magnetic_order": "none"}, "notes_on_the_results": {"notes": ["Charges from +1 to −1 were calculated, in a supercell of 77 atoms whose images lie 11.0 Å apart. There, at one mean-value k-point, away from Γ, VASP relaxed eleven defect structures with PBEsol, and then, with r²SCAN, the best at each charge that the defect held. A relaxation stops, often at its first step in the second functional, once it is predicted to gain under 4 meV more in the first or 8 meV in the second, and that gain is counted. One that runs out of steps may have up to 50 meV left. The size correction (after Kumagai and Oba) uses a static permittivity of 17 to 21 by axis, from our DFT code's perturbation theory with r²SCAN. That functional gives this crystal a direct gap of only 0.21 eV, so the permittivity is a rough one, from a coarse k-mesh that avoids the points of high symmetry.", "VASP then ran HSE06 on three of the defect's structures and on the perfect cell, with the atoms held. Those are the states that were stable in r²SCAN or might become so, and the hybrid hasn't tested any other charge. The valence-band top is the perfect cell's highest level, moved by HSE06's own step from its k-point to the true top, and the gap of 0.7 eV is HSE06's by our DFT code. The step from the perfect cell's highest filled level to the valence-band top is 0.56 eV, by two HSE06 runs in our DFT code on r²SCAN's structures: the perfect supercell at its one k-point, and the crystal's own cell on a k-mesh. Having only one k-point shifts that level, usually downwards through the exact exchange, and counting the step from it cancels that error.", "A carrier is widely spread in the hybrid. In so small a cell its exchange with itself and the size correction then make its level too deep, so that isn't settled.", "As the Fermi level rises through the gap, the defect's charge goes from +1 to 0. (+1/0) isn't settled, and came out 0.50 eV above the valence-band top and 0.17 eV below the conduction-band bottom. No negative state was found to be stable in the gap (though the crossing (0/−1) lies only 0.14 eV inside the conduction band).", "Counting from the valence-band top, the study from r²SCAN's energies, in the same gap, has (+1/0) at 0.64 eV.", "At a charge of +1, it has 3 As at 2.43 Å, where Cu had 3 As at 2.40 Å. At a charge of 0, with one unpaired electron, it has 3 As at 2.43 Å, where Cu had 3 As at 2.40 Å.", "At a charge of 0 a carrier has a wide orbital, which in so small a cell gains up to 0.08 eV too much by exchange with itself, so it may be bound that much less.", "At a charge of −1 the extra electrons spread widely from each of the search's usual starting structures that settled in PBEsol, whose conduction band lies too low. A DX centre isn't ruled out.", "The remaining notes are on the crystal's structure and ground state.", "In r²SCAN, a gap as narrow as this crystal's is often half the real one, or less."]}, "run_times": {"this_property": ["Our DFT code, r²SCAN single point (11 atoms, 72 k-points): 8 s on 4 vCPUs (AMD EPYC).", "Our DFT code, HSE06 single point with band energies, 3 runs (11 atoms, 98 k-points): from 69 s (bands at 1 k-point) to 2.2 min (bands at 4 k-points) on 16 vCPUs (AMD EPYC), summing to 4.7 min.", "Our DFT code, r²SCAN single point with band energies (11 atoms, 98 k-points, bands at 4 k-points): 7 s on 4 vCPUs (AMD EPYC).", "Our DFT code, r²SCAN DFPT permittivity and Born charges with their ground state (11 atoms, 54 k-points): 3.0 min on 16 vCPUs (AMD EPYC).", "Our DFT code, r²SCAN DFPT Γ-point phonons with their ground state (11 atoms, 54 k-points): 8.1 min on 16 vCPUs (AMD EPYC).", "pydefect, finite-size charge corrections, 12 runs: 2 to 3 s each on 4 vCPUs (AMD EPYC), summing to 26 s.", "Our DFT code, HSE06 single point of the perfect supercell for the step to the valence-band top (77 atoms, 1 k-point): 22 s on 16 vCPUs (Intel Xeon).", "Our DFT code, HSE06 single point with band edges for the step to the valence-band top (11 atoms, 98 k-points): 12 s on 16 vCPUs (Intel Xeon).", "Its runs, timed or not, include those on the perfect crystal, and the semilocal search for the defect's structures."]}}